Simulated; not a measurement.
{"formula": "LuTaO4", "space_group": "I4_1/a", "property": "point defect", "of": {"defect": "N on O's site"}, "method": {"name": "HSE06 supercell at one k-point, with the atoms held where r²SCAN left them after a search in PBEsol, and corrected for its size", "program": "VASP 6.6.1, with our DFT code for the band gap and the permittivities, and pydefect 0.10.1 for the correction"}, "notes": ["Charges from +3 to −1 were calculated, in a supercell of 60 atoms whose images lie 9.7 Å apart. There, at one mean-value k-point, away from Γ, VASP relaxed 16 defect structures with PBEsol, and then, with r²SCAN, the best at each charge that the defect held. A relaxation stops, often at its first step in the second functional, once it is predicted to gain under 4 meV more in the first or 8 meV in the second, and that gain is counted. One that runs out of steps may have up to 50 meV left. The size correction (after Kumagai and Oba) uses a static permittivity of 16 to 25 by axis.", "Only the nearest neighbours are listed, so longer bonds may be left out.", "In such a compound of Ta, HSE06's gap may be too wide as well as too narrow, and the levels' depths err with it.", "The remaining notes are on the crystal's structure and ground state.", "In a wide-gap oxide of Ti, V, Nb, Ta, Mo or W, the gap in r²SCAN is typically 0 to 15% below the measured edge of absorption, by our tests."], "caution": "Some of these results are doubtful; see the notes after them.", "values": {"host_band_gap_eV": 6.01, "stable_charges": [3, 2, -1], "further_charges_may_be_stable": true, "transition_levels": [{"charges": "+3/+2", "above_valence_band_eV": 0.96, "below_conduction_band_eV": 5.05}, {"charges": "+2/-1", "above_valence_band_eV": 1.97, "below_conduction_band_eV": 4.04}]}, "structure": {"origin_choice": 2, "cell": {"a": 5.134, "c": 10.794}, "sites": [["Lu", "4a", 0, 0.25, 0.125], ["Ta", "4b", 0, 0.25, 0.625], ["O", "16f", 0.1848, 0.0007, 0.2834]], "relaxed_in": "r²SCAN", "starting_structure": "a guess, made by putting other elements into another crystal's structure, and relaxing or resizing it with learned potentials"}, "ground_state": {"method": "r²SCAN", "program": "our DFT code", "energy_above_hull_meV_per_atom": 14, "magnetic_order": "none"}, "notes_on_the_results": {"notes": ["VASP then ran HSE06 on five of the defect's structures and on the perfect cell, with the atoms held. Those are the states that were stable in r²SCAN or might become so, and the hybrid hasn't tested any other charge. The valence-band top is the perfect cell's highest level, moved by r²SCAN's step from its k-point to the true top, and the gap of 6.0 eV is HSE06's by our DFT code. These values leave out spin–orbit coupling, which narrows the ground state's gap by 0.05 eV.", "As the Fermi level rises through the gap, the defect's charge goes from +3 to +2, then −1. (+3/+2) lies 0.96 eV above the valence-band top and 5.05 eV below the conduction-band bottom. (+2/−1) lies 1.97 eV above the valence-band top and 4.04 eV below the conduction-band bottom. It takes more than one electron at once (negative U), and there the charge +1 lies 0.01 eV higher and 0 lies 0.23 eV higher.", "Counting from the valence-band top, the study from r²SCAN's energies, in the same gap, has (+3/+2) at 0.95 eV; (+2/−1) at 1.87 eV.", "At a charge of −1, it has 2 Ta at 1.89 to 2.24 Å and 2 Lu at 2.30 to 2.33 Å, where O had 1 Ta at 1.88 Å and 2 Lu at 2.29 to 2.34 Å, and lies 0.3 Å off the site. At a charge of +2, with one unpaired electron and 69% of the atoms' spin on one N, it has 1 O at 1.39 Å and 1 Lu at 2.28 Å, where O had 1 Ta at 1.88 Å and 2 Lu at 2.29 to 2.34 Å (of which 1 Lu is now 3.39 Å away and 1 Ta is now 2.10 Å away), and lies 1.1 Å off the site. At a charge of +3, it has 1 O at 1.27 Å and 1 Lu at 2.35 Å, where O had 1 Ta at 1.88 Å and 2 Lu at 2.29 to 2.34 Å (of which 1 Lu is now 3.52 Å away and 1 Ta is now 2.12 Å away), and lies 1.3 Å off the site.", "At a charge of +3, HSE06 leaves a force of 1.8 eV/Å, net of any in the perfect cell, on an atom, so that state might gain up to some tenths of an eV by relaxing.", "The remaining notes are on the crystal's structure and ground state.", "The crystal lies 14 meV per atom above another structure of this formula, one from the Materials Project in space group P2/c."], "on_the_method": {"known_error": "Only two deep acceptors' levels were checked, which were 0.06 and 0.13 eV deeper than measured."}}, "run_times": {"this_property": ["Our DFT code, r²SCAN single point (12 atoms, 75 k-points): 9 s on 4 vCPUs (Intel Xeon).", "Our DFT code, HSE06 single point with band energies (12 atoms, 32 k-points, bands at 2 k-points): 15 s on 16 vCPUs (AMD EPYC).", "Our DFT code, r²SCAN single point with band energies (12 atoms, 128 k-points, bands at 4 k-points): 12 s on 4 vCPUs (Intel Xeon).", "Our DFT code, r²SCAN DFPT Γ-point phonons, permittivity and Born charges with their ground state (12 atoms, 75 k-points, further k-points of its own for the field's response): 17 s on 16 vCPUs (AMD EPYC).", "pydefect, finite-size charge corrections, 21 runs: 1 to 3 s each on 4 vCPUs, summing to 44 s.", "Its runs, timed or not, include those on the perfect crystal, and the semilocal search for the defect's structures."]}}